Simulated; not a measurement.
{"formula": "Na6MnCl8", "space_group": "Fm-3m", "property": "magnetic ordering temperature, exchange couplings and magnons", "method": {"name": "r²SCAN+U (U = 1.7 eV on Mn) fit to collinear orders' energies, with a classical Monte Carlo", "program": "The DFT code and UppASD 6.0.2", "known_error": "On oxides and fluorides with a U it was mostly too low, and came within a quarter of the measured ordering temperature for 7 of 9 in our first test but only 1 of 11 in a second, where it gave 0.1 to 2 times the measured one, and it was far too high for a ferromagnetic iodide."}, "notes": ["These values belong to the calculated collinear order, which may well not be the real one, and another order would have others.", "The couplings are from the energies of collinear orders, with the relaxed crystal held. 4 runs were made, in cells of up to 30 atoms. The k-meshes have 16 to 18 points.", "The Curie–Weiss temperature is much rougher than an ordering temperature, and can have the wrong sign where couplings compete.", "A coupling's neighbours are the number of such pairs that an atom of its first site has, on average.", "With the same couplings, quantum spins S would have mean-field and Curie–Weiss temperatures (S + 1)/S times as large as these classical ones.", "With a U the couplings and magnons may still be too strong. Classical spins order too low, which can hide that in the temperature.", "The remaining notes are on the crystal's structure and ground state.", "In our tests on five chlorides and bromides, the gap in r²SCAN with a U was up to 1.5 eV too narrow.", "r²SCAN+U can choose the wrong magnetic order, or give one to a crystal that really has none."], "caution": "Some of these results are doubtful; see the notes after them.", "structure": {"cell": {"a": 11.17}, "sites": [["Na", "24d", 0, 0.25, 0.25], ["Mn", "4a", 0, 0, 0], ["Cl", "8c", 0.25, 0.25, 0.25], ["Cl", "24e", 0.2299, 0, 0]], "relaxed_in": "r²SCAN+U (U = 1.7 eV on Mn)", "starting_structure": "a measured one from the Crystallography Open Database"}, "values": {"neel_temperature_K": null, "mean_field_temperature_K": 0.62, "curie_weiss_temperature_K": -1.9, "model_keeps_the_order": true, "magnon_bandwidth_meV": 0.13, "fastest_magnon_speed_km_per_s": 0.11, "mean_spins_with_what_they_induce_μB": {"Mn": 5.0}, "chief_couplings": [{"pair": "Mn–Mn", "distance_Å": 7.9, "neighbours": 12, "spins": "67% opposed", "J_meV": -0.04}]}, "ground_state": {"method": "r²SCAN+U", "program": "dft", "energy_above_hull_meV_per_atom": 0, "magnetic_order": "antiferromagnetic", "kind_of_order_is_decided_in_this_method": false}, "notes_on_the_results": {"notes": ["They are fitted to E = −Σ J e·e over pairs of unit vectors, so a positive J favours parallel spins. There is 1 coupling, out to 7.9 Å, which takes in those of longer bonds. The fit misses the energies by 0.00 meV per spin, where those energies span 0.32 meV per spin.", "All of one atom's couplings add up to: Mn +0.16 meV. In such a sum each counts as positive where it favours this order. In the model, parallel spins lie 0.32 meV per spin above this order, with the structure held.", "In the model this order is stable against every small turn, so no spiral, canting or other order lies lower.", "In a classical Monte Carlo (UppASD) it orders at 0.21 K, against 0.62 K in mean field. In two directions or three the order has next to no stiffness against a slow twist, since its couplings are weak there, or cancel. The Monte Carlo's figure then rests on what little holds the order together, and on the shape of the sample that was simulated, so it isn't given as a value. Whether and where the real crystal orders would also depend on quantum fluctuations and on the anisotropy, which is left out.", "The magnons are from linear spin-wave theory without anisotropy. The long waves' speed in the slowest direction couldn't be settled.", "The remaining notes are on the crystal's structure and ground state.", "The magnetic order is undecided, since the lowest states are too close to rank with confidence. The spins lie 7.9 Å or more apart and hardly couple, so they would be paramagnetic at all but the lowest temperatures.", "The gap depends on the order: in r²SCAN+U and on the same k-points, another state, with a net moment of 5.0 μB per formula unit, has a gap that is 0.13 eV narrower."]}, "run_times": {"this_property": ["r²SCAN+U single point, 4 runs (30 atoms, spin-polarised): from 19 s (16 k-points) to 29 s (18 k-points) on 4 vCPUs (AMD EPYC), summing to 92 s.", "UppASD, classical Heisenberg Monte Carlo temperature scan with the model's ground state and spin waves (2 spins and 12 couplings per cell, supercells of some thousands of spins): 25 s on 16 vCPUs (AMD EPYC).", "Together these used 13 vCPU-minutes."]}}